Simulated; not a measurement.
{"formula": "PtSnSe", "space_group": "Pca2_1", "property": "point defect", "of": {"defect": "Sb on Se's site"}, "method": {"name": "HSE06 supercell at one k-point, with the atoms held where r²SCAN left them after a search in PBEsol, and corrected for its size", "program": "VASP 6.6.1, with our DFT code for the band gap and the permittivities, our DFT code for the step to the valence-band top, and pydefect 0.10.1 for the correction", "known_error": "Only two deep acceptors' levels were checked, which were 0.06 and 0.13 eV deeper than measured. Any check of this hybrid's levels against measurement, here or in the notes, used r²SCAN's step from the supercell's highest filled level to the valence-band top. None was repeated with the hybrid's own step, which is used here. That step is calculated in our DFT code, and is taken to be the same in VASP."}, "notes": ["Charges from +1 to −1 were calculated, in a supercell of 48 atoms whose images lie 10.9 Å apart. There, at one mean-value k-point, away from Γ, VASP relaxed eight defect structures with PBEsol, and then, with r²SCAN, the best at each charge that the defect held. A relaxation stops, often at its first step in the second functional, once it is predicted to gain under 4 meV more in the first or 8 meV in the second, and that gain is counted. One that runs out of steps may have up to 50 meV left. The size correction (after Kumagai and Oba) uses a static permittivity of 25 to 29 by axis.", "Only the nearest neighbours are listed, so longer bonds may be left out."], "caution": "Some of these results are doubtful; see the notes after them.", "structure": {"cell": {"a": 6.319, "b": 6.335, "c": 6.297}, "sites": [["Pt", "4a", 0.0009, 0.2457, 0], ["Sn", "4a", 0.1207, 0.6276, 0.1201], ["Se", "4a", 0.1223, 0.1286, 0.3783]], "relaxed_in": "r²SCAN", "starting_structure": "a calculated one from the Materials Cloud three-dimensional crystals database, as copied in the data set Massive Atomic Diversity"}, "values": {"host_band_gap_eV": 0.64, "stable_charges": [0, -1], "transition_levels": [{"charges": "0/-1", "above_valence_band_eV": null, "below_conduction_band_eV": null}]}, "ground_state": {"method": "r²SCAN", "program": "our DFT code", "energy_above_hull_meV_per_atom": 0, "magnetic_order": "none"}, "notes_on_the_results": {"notes": ["VASP then ran HSE06 on two of the defect's structures and on the perfect cell, with the atoms held. Those are the states that were stable in r²SCAN or might become so, and the hybrid hasn't tested any other charge. The valence-band top is the perfect cell's highest level, moved by HSE06's own step from its k-point to the true top, and the gap of 0.6 eV is HSE06's by our DFT code. These values leave out spin–orbit coupling, which hardly changes the ground state's gap. The step from the perfect cell's highest filled level to the valence-band top is 0.43 eV, by two HSE06 runs in our DFT code on r²SCAN's structures: the perfect supercell at its one k-point, and the crystal's own cell on a k-mesh. Having only one k-point shifts that level, usually downwards through the exact exchange, and counting the step from it cancels that error.", "A carrier is widely spread in the hybrid. In so small a cell its exchange with itself and the size correction then make its level too deep, so that isn't settled. In our tests such acceptors came out 0.15 to 0.35 eV deeper than measured.", "As the Fermi level rises through the gap, the defect's charge goes from 0 to −1. (0/−1) isn't settled, and came out 0.14 eV above the valence-band top and 0.50 eV below the conduction-band bottom. No positive state was found to be stable in the gap.", "Counting from the valence-band top, the study from r²SCAN's energies, in the same gap, has (0/−1) shallow, under 0.01 eV from the valence-band top by a hydrogen-like model.", "At a charge of −1, it has 3 Pt at 2.65 Å and 1 Sn at 2.76 Å, where Se had 3 Pt at 2.61 Å and 1 Sn at 2.66 Å. At a charge of 0, with one unpaired electron, it has 3 Pt at 2.65 Å and 1 Sn at 2.80 Å, where Se had 3 Pt at 2.61 Å and 1 Sn at 2.66 Å.", "At a charge of 0 a carrier has a wide orbital, which in so small a cell gains up to 0.13 eV too much by exchange with itself, so it may be bound that much less.", "The remaining notes are on the crystal's structure and ground state.", "In r²SCAN, a gap as narrow as this crystal's is often half the real one, or less."]}, "run_times": {"this_property": ["Our DFT code, r²SCAN single point (12 atoms, 36 k-points): 12 s on 4 vCPUs (AMD EPYC).", "Our DFT code, HSE06 single point with band energies, 2 runs (12 atoms, 54 k-points): 1.8 min (bands at 1 k-point) and 2.9 min (bands at 6 k-points) on 16 vCPUs (AMD EPYC).", "Our DFT code, HSE06 single point (12 atoms, 54 k-points): 75 s on 16 vCPUs (AMD EPYC).", "Our DFT code, r²SCAN single point with band energies (12 atoms, 5×5×5 k-mesh, bands at 4 k-points): 19 s on 4 vCPUs (AMD EPYC).", "Our DFT code, r²SCAN DFPT Γ-point phonons, permittivity and Born charges with their ground state (12 atoms, 150 k-points, 576-point k-mesh for the density and further k-points of its own for the field's response): 5.6 min on 16 vCPUs (AMD EPYC).", "pydefect, finite-size charge corrections, 8 runs: 2 to 3 s each on 4 vCPUs, summing to 17 s.", "Our DFT code, HSE06 single point of the perfect supercell for the step to the valence-band top (48 atoms, 1 k-point): 30 s on 16 vCPUs (Intel Xeon).", "Our DFT code, HSE06 single point with band edges for the step to the valence-band top (12 atoms, 64 k-points): 52 s on 16 vCPUs (Intel Xeon).", "Its runs, timed or not, include those on the perfect crystal, and the semilocal search for the defect's structures."]}}